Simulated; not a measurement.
{"formula": "BaMgSi", "space_group": "P4/nmm", "property": "electric field gradients and quadrupole couplings", "method": {"name": "r²SCAN", "program": "dft", "known_error": "In our tests on 74 crystals, 83 quadrupole couplings of various elements lay typically 10% from the measured ones, and within 25% four times in five, though small ones can be far off."}, "notes": ["The gradients are for atoms at rest. Vzz is the tensor's principal value of largest size. A coupling is the size of eQVzz/h, for the isotope's tabulated quadrupole moment Q (Stone, IAEA, INDC(NDS)-0833, 2021)."], "caution": "Some of these results are doubtful; see the notes after them.", "values": {"sites": {"Ba": {"Vzz_1e21_V_per_m2": 4.75, "asymmetry": 0.0, "isotope": "137Ba", "quadrupole_coupling_size_MHz": 27.1, "highest_NQR_line_MHz": 13.6}, "Mg": {"Vzz_1e21_V_per_m2": 0.0}, "Si": {"Vzz_1e21_V_per_m2": 0.83, "asymmetry": 0.0}}}, "structure": {"origin_choice": 2, "cell": {"a": 4.65, "c": 7.872}, "sites": [["Ba", "2c", 0.25, 0.25, 0.3382], ["Mg", "2a", 0.75, 0.25, 0], ["Si", "2c", 0.25, 0.25, 0.7976]], "relaxed_in": "r²SCAN", "starting_structure": "a measured one from the Crystallography Open Database"}, "ground_state": {"method": "r²SCAN", "program": "dft", "energy_above_hull_meV_per_atom": 0, "magnetic_order": "none"}, "notes_on_the_results": {"notes": ["At Mg, Vzz is under 0.005 in size, and is counted as zero.", "At Ba and Si, a coarser mesh of k-points may change the gradient by up to a quarter, or by 0.04 × 10²¹ V/m² where it is small.", "The remaining notes are on the crystal's structure and ground state.", "Learned potentials relaxed some other structures of this formula and put them higher, and DFT didn't calculate them, so one may still be lower."]}, "run_times": {"this_property": ["r²SCAN single point with electric field gradients (6 atoms, 2,268 k-points): 4 s on 16 vCPUs (AMD EPYC).", "r²SCAN single point with electric field gradients (6 atoms, 1,152 k-points): 7 s on 4 vCPUs (AMD EPYC).", "Together these used 92 vCPU-seconds."]}}